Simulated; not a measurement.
{"title": "HF breaking the Si–N back bond (to *N) of (*N)₂(*NH)SiF, with a second HF as the proton's relay, on amorphous Si₃N₄ with 4.3 F and 4.3 NH per nm², at site 2", "sort": "cleavage of a back bond", "process": "chemical etching, by neutral molecules or atoms in a vacuum, with no ions, light or solvent", "equation": "(*N)₂(*NH)SiF + HF(g) + HF(g) → (*N)(*NH)SiF₂ + *NH + HF(g)", "notation": "A star marks an atom that is bound to the rest of the solid, a dot a dangling bond, and (g) one molecule or atom in the gas.", "surface": "amorphous Si₃N₄ with 4.3 F and 4.3 NH per nm². The values are those of this slab's site 2 alone, and a glass's other sites can differ widely, even with the same formula.", "molecules": ["HF, hydrogen fluoride"], "series": [{"series": "A molecule breaks one of a surface atom's bonds (the etchant: HF; the surface: amorphous Si₃N₄ with 4.3 F and 4.3 NH per nm²; the site: 2; the bond: to *N (a back bond); the atom's end groups: F; the atom's bonds to the solid: 3)", "what_changes": "the proton's relay", "here": "HF"}, {"series": "A molecule breaks one of a surface atom's bonds (the etchant: HF; the proton's relay: HF; the surface: amorphous Si₃N₄ with 4.3 F and 4.3 NH per nm²; the site: 2; the atom's end groups: F; the atom's bonds to the solid: 3; the kind of bond: one to the solid)", "what_changes": "the bond", "here": "to *N (a back bond)"}, {"series": "A molecule breaks one of a surface atom's bonds (the etchant: HF; the proton's relay: HF; the atom's end groups: F; the atom's bonds to the solid: 3; the kind of bond: one to the solid)", "what_changes": "the surface and its site, and where an atom has unlike bonds the one that breaks", "here": "amorphous Si₃N₄ with 4.3 F and 4.3 NH per nm²; site 2; (*N)₂(*NH)SiF; bond to *N (a back bond)"}, {"series": "A molecule breaks one of a surface atom's bonds (the etchant: HF; the proton's relay: HF; the surface: amorphous Si₃N₄ with 4.3 F and 4.3 NH per nm²; the site: 2; the atom's end groups at first: F; the kind of bond: one to the solid; the earlier steps' gas: HF)", "what_changes": "the number of earlier steps on that atom, and where an atom has unlike bonds the one that breaks", "here": "0, (*N)₂(*NH)SiF, bond to *N (a back bond)"}], "method": {"slab": "The slab was cut from a glass that learned NEP potentials quenched from the melt, and that r²SCAN+rVV10 relaxed to zero stress. Its lower part is held, and the cut bonds there are capped with H. The learned PET-MAD-S 1.6 annealed both the glass and the slab's top, and r²SCAN+rVV10 then chose among several forms. For this record DFT relaxed all but the 39 held atoms of the slab's 95 (Si₃₁N₄₁H₁₈F₅), in a periodic cell of 10.73 by 10.87 Å at 87° (1.16 nm²) that is 22.5 Å high. The cell's sides and the held atoms' places were set beforehand, with our DFT code, another plane-wave PAW code.", "dft": "Plane-wave PAW DFT in VASP 6.6.1, with a cutoff of 500 eV, the Γ point alone, Gaussian smearing of 0.01 eV and a dipole correction. Each gas is one molecule in a box, at the same cutoff. The PAW datasets are VASP's F_GW_new, H_GW, N_GW_new and Si, whose projectors are applied in real space on slabs. Structures were converged on r²SCAN+rVV10's own forces, to 0.03 eV/Å unless a doubt says otherwise, by our optimiser, in which a learned potential only chooses the next point. Each energy is then a single point from a fresh start, with its total moment held at a whole number. Where a closed shell on a slab had orbitals that polarise easily, or a narrow gap, a start with opposed moments was tried too, and a triplet if that won, if the gap was narrow or, in r²SCAN+rVV10, if one atom had filled and empty levels close together. A molecule with a small gap was tried at other total moments. Other methods began from r²SCAN+rVV10's moments, and on a slab kept an open shell's total. The lowest state is given, and that search can miss a lower one. The values in HSE06-D3(BJ), rev-vdW-DF2 and RPBE are such single points on r²SCAN+rVV10's structures, and not those methods' own minima or saddles. RPBE has no dispersion term, so can put a state that dispersion binds, as it does a large adsorbed molecule, far too high. Short launches in RPBE start each run, seed its spins, and print the charges of r²SCAN+rVV10's orbitals, which they then hold still. Their energies and forces, of which VASP can warn, aren't used. HSE06's exact exchange is on VASP's coarser grid (PRECFOCK = Fast), which by an estimate puts about 1% of such cases off by 0.02 to 0.05 eV, or over 10% of a small value.", "search": "Paths were searched with the potential PET-MAD (PET-MAD-S 1.6, learned from r²SCAN without spin), with D3(BJ) added. From 2 choices of reacting atoms it relaxed 152 poses with the bonds half made, tried to climb from 2 of them to saddles, and drove the bonds from 16 other starts, and found 11 paths, repeats included. 2 of the lowest paths were then tried in DFT. The record gives one that runs downhill from the gas if there is one, and otherwise the lowest, preferring those without side reactions. Each saddle has a negative curvature in DFT, and was followed down on both sides. A lower path, or another reaction altogether, may exist. Any barrier between the gas and the path's start wasn't searched for in DFT. Beside those counts, a second search from 24 new starts, with another learned potential, offered DFT one further path. The path that is given came from it. The lowest product was also sought by a second search, from new starts. Adsorbed forms were then sought again, by 236 relaxations on PET-MAD, this time also keeping those in which a proton passes to a base. DFT relaxed 1 of the new forms, which gave the adsorbed complex.", "zero_point_terms": "They are harmonic, from the vibrations of 12 atoms at and around the reacting bonds, with all the others held. DFT's are from central differences of 0.03 Å, which soften the turning of an X–H, so that a free H₂'s or HF's reads up to about 200i cm⁻¹. "}, "known_errors": ["Where 17 saddles from the same search were set against experiments, mostly for small molecules on silicon and metals, r²SCAN+rVV10's energy from the gas was off by 0.38 eV on average (70% of their mean size), and too low in 16. Against seven measured activation energies of eliminations from silanes, halodisilanes and germanes in the gas, r²SCAN+rVV10 with zero-point terms was off by 0.18 eV on average (8%), and missed our mark on the changes between like reactions (0.28 eV off, or about 100% of their mean size). On those molecules ωB97M-V (7%) and CCSD(T) (5%) met our marks. The highest step of one atom's removal didn't predict the measured activation energies of eight whole etches of Si and SiO₂, and missed our mark. Three of those, all by halogens or their atoms, had a stage for which no path to a stable product was found, and the other five were off by 0.8 eV on average (about 80%). These checks, and any counts of repeated searches, are from calculations in our DFT code, another code. The quickest 26 of 28 steps that were searched afresh in both codes had the same sort of outcome, though in one a search found only a part of the path. Their r²SCAN+rVV10 barriers and other energies differed by a mean 0.018 eV (under 2%), and by at most 0.05 eV but for two reaction energies (0.13 and 0.28 eV), whose searches probably found different products. The other 2 weren't compared.", "In a random 44 steps with a whole barrier, a harder search from another seed moved that by a mean 0.04 eV (3%), and lowered no highest saddle by over 0.05 eV, but in two it found only a barrier 0.3 or 0.5 eV (5 or 48%) higher. Of eight with a partial or stray path, it lowered one by 1.05 eV (75% of those barriers' mean). Of 11 with no barrier, it gave a saddle in one. ", "Energies are electronic ones, extrapolated to no smearing, with no zero-point, thermal or entropy terms and no spin–orbit coupling. They hold for this slab and coverage, and the slab's size wasn't varied for this case.", "A lower adsorbed form may still lie nearby. "], "doubts": ["This is one patch of 1.2 nm² of one glass, whose sites differ from each other and from other patches'. Its top has tetrahedra that share an edge, which may be unusually reactive.", "Some of these results are doubtful; see the notes after them."], "reacting_bonds": {"mechanism_searched": "The reacting Si atom gains F, and the N atom from which it parts gains H. The proton goes by way of a second HF, which takes it and gives up one of its own.", "site_and_mechanism": "by a relay", "bonds_to_form": ["Si62–F96", "F98–H97", "N56–H99"], "bonds_to_break": ["F96–H97", "F98–H99", "Si62–N56"]}, "outcome": "One saddle was found on the path.", "values": [{"quantity": "barrier", "definition": "The energy of the saddle less that of the adsorbed complex. The path itself starts 0.37 eV above the latter, and no barrier between those two was calculated.", "eV": {"r²SCAN+rVV10": 1.26, "HSE06-D3(BJ)": 1.43, "rev-vdW-DF2": 1.26, "RPBE": 1.51}, "agreement": "The slab's 3 methods with dispersion span 0.17 eV, or 13% of r²SCAN+rVV10's value.", "zero_point_term_to_add_eV": {"r²SCAN+rVV10": -0.05}}, {"quantity": "saddle's energy from the gas", "definition": "The energy of the saddle less that of the reactants apart. It's negative where the saddle lies below the gas's level.", "eV": {"r²SCAN+rVV10": 0.07, "HSE06-D3(BJ)": 0.36, "rev-vdW-DF2": 0.17, "RPBE": 0.94}, "agreement": "The slab's 3 methods with dispersion agree on the sign, and span 0.29 eV. RPBE, without dispersion, has the same sign as r²SCAN+rVV10.", "zero_point_term_to_add_eV": {"r²SCAN+rVV10": 0.1}}, {"quantity": "reverse barrier", "definition": "The energy of the saddle less that of the path's end.", "eV": {"r²SCAN+rVV10": 1.02, "HSE06-D3(BJ)": 1.14, "rev-vdW-DF2": 0.73, "RPBE": 0.9}, "agreement": "The slab's 3 methods with dispersion span 0.41 eV, or 40% of r²SCAN+rVV10's value.", "zero_point_term_to_add_eV": {"r²SCAN+rVV10": -0.14}}, {"quantity": "adsorption energy", "definition": "The energy of the adsorbed complex less that of the reactants apart. It's negative where the gas binds, before it reacts. Only places near the reacting sites were searched.", "eV": {"r²SCAN+rVV10": -1.18, "HSE06-D3(BJ)": -1.07, "rev-vdW-DF2": -1.09, "RPBE": -0.56}, "agreement": "The slab's 3 methods with dispersion agree on the sign, and span 0.11 eV, or 9% of r²SCAN+rVV10's value. RPBE, without dispersion, has the same sign as r²SCAN+rVV10.", "zero_point_term_to_add_eV": {"r²SCAN+rVV10": 0.15}}, {"quantity": "reaction energy", "definition": "The energy of the products apart less that of the reactants apart. It's negative where the step releases energy. The surface after was relaxed from this path's end, and may not be in its lowest form.", "eV": {"r²SCAN+rVV10": -0.38, "HSE06-D3(BJ)": -0.28, "rev-vdW-DF2": -0.08, "RPBE": 0.28}, "agreement": "The slab's 3 methods with dispersion agree on the sign, and span 0.30 eV, or 79% of r²SCAN+rVV10's value. RPBE, without dispersion, has the opposite sign to r²SCAN+rVV10.", "zero_point_term_to_add_eV": {"r²SCAN+rVV10": 0.16}}, {"quantity": "reaction energy to the lowest product found", "definition": "The same equation's energy, to the lowest product of a separate search over sites and conformers, which a learned potential proposed and DFT relaxed. No path to that product was calculated. This case's series take this value. Its route or site: by a relay. In it N48 is bonded to H99, Si31 and Si61; Si62 is bonded to F96, F92, N56 and N68; F96 is bonded to Si62; H99 is bonded to N48.", "eV": {"r²SCAN+rVV10": -2.29, "HSE06-D3(BJ)": -2.18, "rev-vdW-DF2": -1.93, "RPBE": -1.71}, "agreement": "The slab's 3 methods with dispersion agree on the sign, and span 0.36 eV, or 16% of r²SCAN+rVV10's value. RPBE, without dispersion, has the same sign as r²SCAN+rVV10."}, {"quantity": "reaction energy before anything leaves", "definition": "The energy of the path's end less that of the reactants apart.", "eV": {"r²SCAN+rVV10": -0.95, "HSE06-D3(BJ)": -0.78, "rev-vdW-DF2": -0.57, "RPBE": 0.04}, "agreement": "The slab's 3 methods with dispersion agree on the sign, and span 0.38 eV, or 40% of r²SCAN+rVV10's value. RPBE, without dispersion, has the opposite sign to r²SCAN+rVV10.", "zero_point_term_to_add_eV": {"r²SCAN+rVV10": 0.24}}, {"quantity": "desorption energy of what leaves", "definition": "The energy of the products apart less that of the path's end. It includes the surface's relaxation afterwards, and no barrier to it was searched for. In r²SCAN+rVV10 its surface after the step lies 1.91 eV above the lowest product found, so a better way to the gas may need up to that much less.", "eV": {"r²SCAN+rVV10": 0.56, "HSE06-D3(BJ)": 0.5, "rev-vdW-DF2": 0.48, "RPBE": 0.24}, "agreement": "The slab's 3 methods with dispersion agree on the sign, and span 0.08 eV, or 14% of r²SCAN+rVV10's value. RPBE, without dispersion, has the same sign as r²SCAN+rVV10.", "zero_point_term_to_add_eV": {"r²SCAN+rVV10": -0.08}}], "rate_constants": {"about": "log₁₀ of rates in s⁻¹ over one saddle at one site, by harmonic transition-state theory. Each takes its method's energies, and r²SCAN+rVV10's quantum vibrations of the atoms that the zero-point terms cover, with those under 50 cm⁻¹ raised to that. The spread is that of the methods with dispersion. It isn't the whole error, since tunnelling, other paths, anharmonic motion and the other atoms' entropy are left out. None is given where a barrier is too low for the theory, or from a molecule that the method binds by under 3kT. They haven't been checked against measurements, and aren't rates of growth or etching.", "tables": [{"of": "From the adsorbed complex over the saddle. The molecule can desorb instead, so this doesn't rank gases by how readily they react.", "rates": [{"celsius": 25, "log10_per_second": {"r²SCAN+rVV10": -8.6, "HSE06-D3(BJ)": -11.5, "rev-vdW-DF2": -8.7, "RPBE": -12.9}, "spread_in_decades": 2.9}, {"celsius": 250, "log10_per_second": {"r²SCAN+rVV10": 0.0, "HSE06-D3(BJ)": -1.7, "rev-vdW-DF2": -0.1, "RPBE": -2.4}, "spread_in_decades": 1.7}, {"celsius": 600, "log10_per_second": {"r²SCAN+rVV10": 4.5, "HSE06-D3(BJ)": 3.5, "rev-vdW-DF2": 4.5, "RPBE": 3.1}, "spread_in_decades": 1.0}]}, {"of": "Backwards from the path's end over the saddle. The molecule can desorb instead, so this doesn't rank gases by how readily they react. ", "rates": [{"celsius": 25, "log10_per_second": {"r²SCAN+rVV10": -2.7, "HSE06-D3(BJ)": -4.6, "rev-vdW-DF2": 2.2, "RPBE": -0.6}, "spread_in_decades": 6.8}, {"celsius": 250, "log10_per_second": {"r²SCAN+rVV10": 3.7, "HSE06-D3(BJ)": 2.6, "rev-vdW-DF2": 6.5, "RPBE": 4.9}, "spread_in_decades": 3.9}, {"celsius": 600, "log10_per_second": {"r²SCAN+rVV10": 7.1, "HSE06-D3(BJ)": 6.4, "rev-vdW-DF2": 8.7, "RPBE": null}, "spread_in_decades": 2.3}]}]}, "states": {"about": "All of these are r²SCAN+rVV10's, unless a key names another method. An atom's number is its place in the cell, and a bonded neighbour is any atom within about 1.3 times the sum of the covalent radii, which at a saddle can be a mere contact. Energies count from the surface before the step, with any arriving gas far away. An imaginary wavenumber is from DFT's curvature along a direction that the optimiser's model gave, so its size is roughly a lower limit. Stiff vibrations are the harmonic ones above 1300 cm⁻¹, of the atoms around the reacting bonds alone. A slab's gap and edges are those of the whole thin slab at its k-points, surface states and underside included, so they aren't the material's own. Where a molecule has no bound empty level, its LUMO is a state of its box. The dipole is the whole cell's, and is positive where its positive end is on top. Bader's charges are from VASP's smooth valence density, in basins that critic2 found, and in tests lay up to 0.23 e from those of our DFT code (about 6% of Si's, and 10% of H's). ", "in_order": [{"state": "the surface before the step", "is": "a minimum", "lengths_Å": {"Si62–N56": 1.8}, "stiff_vibrations_per_cm": [3590], "bonded_neighbours_Å": {"N56": "Si60 1.71, Si51 1.72, Si62 1.80", "Si62": "F92 1.59, N68 1.69, N56 1.80, N48 1.84"}, "bader_charges_e": {"N56": -2.3, "Si62": 3.12}, "gap_eV": {"r²SCAN+rVV10": 4.04, "HSE06-D3(BJ)": 4.96}, "band_edges_from_the_vacuum_eV": {"r²SCAN+rVV10": {"highest_filled": -6.24, "lowest_empty": -2.2}, "HSE06-D3(BJ)": {"highest_filled": -6.93, "lowest_empty": -1.96}}, "dipole_e_Å": -0.63}, {"state": "the first arriving gas", "is": "a molecule of HF", "lengths_Å": {"F96–H97": 0.92}, "stiff_vibrations_per_cm": [4055], "bonded_neighbours_Å": {"F96": "H97 0.92", "H97": "F96 0.92"}, "bader_charges_e": {"F96": -0.77, "H97": 0.77}, "homo_lumo_gap_eV": {"r²SCAN+rVV10": 9.72, "HSE06-D3(BJ)": 10.73}}, {"state": "the second arriving gas", "is": "a molecule of HF", "lengths_Å": {"F98–H99": 0.92}, "stiff_vibrations_per_cm": [4055], "bonded_neighbours_Å": {"F98": "H99 0.92", "H99": "F98 0.92"}, "bader_charges_e": {"F98": -0.77, "H99": 0.77}, "homo_lumo_gap_eV": {"r²SCAN+rVV10": 9.72, "HSE06-D3(BJ)": 10.73}}, {"state": "the adsorbed complex", "is": "a minimum off the path, the lowest that was found with the gas whole, which may lie at another site", "energy_eV": -1.18, "lengths_Å": {"F98–H97": 1.51, "F96–H97": 0.96, "F98–H99": 1.0, "H99–N70": 1.55, "F96–H88": 2.04}, "stiff_vibrations_per_cm": [2493, 3259, 3552], "bonded_neighbours_Å": {"N70": "Si69 1.77, Si71 1.81, Si60 1.83", "H88": "N67 1.02", "F96": "H97 0.96", "H97": "F96 0.96", "F98": "H99 1.00", "H99": "F98 1.00"}, "bader_charges_e": {"N70": -2.25, "H88": 0.53, "F96": -0.84, "H97": 0.81, "F98": -0.79, "H99": 0.72, "sum over the atoms from the gas": -0.1}, "gap_eV": {"r²SCAN+rVV10": 4.1, "HSE06-D3(BJ)": 5.03}, "dipole_e_Å": -0.98}, {"state": "the path's start", "is": "a minimum", "energy_eV": -0.81, "lengths_Å": {"Si62–F96": 3.67, "F98–H97": 1.62, "N56–H99": 1.94, "F96–H97": 0.95, "F98–H99": 0.95, "Si62–N56": 1.84}}, {"state": "the saddle", "is": "a saddle", "energy_eV": 0.07, "lengths_Å": {"Si62–F96": 2.23, "F98–H97": 1.15, "N56–H99": 1.15, "F96–H97": 1.12, "F98–H99": 1.35, "Si62–N56": 2.0}, "angles_deg": {"H97–F96–Si62": 104, "N56–Si62–F96": 80, "F96–H97–F98": 159, "H99–F98–H97": 82, "F98–H99–N56": 175, "Si62–N56–H99": 96}, "imaginary_wavenumber_per_cm": 368, "stiff_vibrations_per_cm": [1318, 1373, 1620, 1986, 3562], "bonded_neighbours_Å": {"N56": "H99 1.15, Si60 1.78, Si51 1.78, Si62 2.00", "Si62": "F92 1.59, F96 2.23, N68 1.68, N48 1.88, N56 2.00", "F96": "H97 1.12, Si62 2.23", "H97": "F96 1.12, F98 1.15", "F98": "H97 1.15", "H99": "N56 1.15"}, "bader_charges_e": {"N56": -2.14, "Si62": 3.09, "F96": -0.8, "H97": 0.74, "F98": -0.76, "H99": 0.58}, "gap_eV": {"r²SCAN+rVV10": 4.07, "HSE06-D3(BJ)": 5.0}, "dipole_e_Å": -1.01}, {"state": "the path's end", "is": "a minimum", "energy_eV": -0.95, "lengths_Å": {"Si62–F96": 1.69, "F98–H97": 0.95, "N56–H99": 1.02, "F96–H97": 1.59, "F98–H99": 2.03, "Si62–N56": 3.26}, "stiff_vibrations_per_cm": [3429, 3494, 3530], "bonded_neighbours_Å": {"N56": "H99 1.02, Si60 1.67, Si51 1.69", "Si62": "F92 1.60, F96 1.69, F91 1.78, N68 1.68, N48 1.88", "F96": "Si62 1.69", "H97": "F98 0.95", "F98": "H97 0.95", "H99": "N56 1.02"}, "bader_charges_e": {"N56": -2.02, "Si62": 3.21, "F96": -0.84, "H97": 0.78, "F98": -0.8, "H99": 0.49}, "gap_eV": {"r²SCAN+rVV10": 4.24, "HSE06-D3(BJ)": 5.11}, "dipole_e_Å": -0.7, "other_bonds_since_the_reactants": "Si62–F91 formed"}, {"state": "the surface after the step", "is": "a minimum", "lengths_Å": {"Si62–F96": 1.64, "N56–H99": 1.02, "Si62–N56": 3.17}, "stiff_vibrations_per_cm": [3457, 3525], "bonded_neighbours_Å": {"N56": "H99 1.02, Si60 1.68, Si51 1.70", "Si62": "F92 1.63, F96 1.64, F91 1.79, N68 1.70, N48 1.88", "F96": "Si62 1.64", "H99": "N56 1.02"}, "bader_charges_e": {"N56": -1.99, "Si62": 3.21, "F96": -0.85, "H99": 0.46}, "gap_eV": {"r²SCAN+rVV10": 4.28, "HSE06-D3(BJ)": 5.12}, "band_edges_from_the_vacuum_eV": {"r²SCAN+rVV10": {"highest_filled": -6.34, "lowest_empty": -2.06}, "HSE06-D3(BJ)": {"highest_filled": -7.03, "lowest_empty": -1.9}}, "dipole_e_Å": -0.65, "other_bonds_since_the_reactants": "Si62–F91 formed"}, {"state": "the leaving gas", "is": "a molecule of HF", "lengths_Å": {"F98–H97": 0.92}, "stiff_vibrations_per_cm": [4050], "bonded_neighbours_Å": {"H97": "F98 0.92", "F98": "H97 0.92"}, "bader_charges_e": {"H97": 0.75, "F98": -0.75}, "homo_lumo_gap_eV": {"r²SCAN+rVV10": 9.72, "HSE06-D3(BJ)": 10.72}}]}, "structures": {"about": "Positions in Å of the reacting groups and the atoms that hold them, with the vacuum along +z. The minima and saddles are r²SCAN+rVV10's. The slab is periodic in its plane, so two bonded atoms may be printed a cell apart.", "the path's start": "N48 7.80 2.45 11.41; Si51 3.64 2.46 11.64; N56 4.72 1.29 12.32; Si60 3.77 -0.16 12.27; Si62 6.50 1.76 12.48; N68 7.39 0.39 12.89; F91 8.98 3.05 13.73; F92 6.33 2.81 13.67; F96 5.62 -0.52 15.22; H97 5.10 0.25 15.38; F98 4.26 1.61 15.13; H99 4.37 1.69 14.19", "the saddle": "N48 7.82 2.44 11.44; Si51 3.61 2.49 11.62; N56 4.67 1.33 12.46; Si60 3.73 -0.17 12.31; Si62 6.60 1.78 12.70; N68 7.52 0.39 12.89; F91 9.01 3.02 13.73; F92 6.39 3.13 13.52; F96 6.10 1.06 14.75; H97 5.11 1.55 14.98; F98 4.07 2.00 14.80; H99 4.35 1.65 13.52", "the path's end": "N48 8.10 2.55 11.45; Si51 3.61 2.45 11.63; N56 4.51 1.21 12.33; Si60 3.64 -0.22 12.30; Si62 7.51 2.14 13.19; N68 7.55 0.49 12.89; F91 9.05 2.92 13.61; F92 6.47 3.35 13.33; F96 7.37 1.88 14.85; H97 6.01 1.14 15.23; F98 5.18 0.69 15.14; H99 4.78 1.43 13.29"}, "notes_on_the_results": {"doubts": ["In the surface after the step F91 bridges Si61 and Si62, which the equation doesn't show."]}, "run_times": ["search for the lowest product with the learned potential PET-MAD and D3(BJ), 2 runs (97 to 99 atoms): 333 to 598 s each on 16 vCPUs (AMD EPYC, Intel Xeon).", "search for the step's paths with the learned potential PET-MAD and D3(BJ) (99 atoms): 3,131 s on 16 vCPUs (AMD EPYC).", "starts for a second search with the learned potential PET-MAD and D3(BJ) (99 atoms): 346 s on 8 vCPUs (AMD EPYC).", "searches for saddles and their ends with a learned potential, and not DFT (99 atoms): 44 s on one shared H100.", "single points on a second search's paths with the learned potential PET-MAD and D3(BJ) (99 atoms): 85 s on 4 vCPUs (AMD EPYC).", "r²SCAN+rVV10 relaxation in VASP, with the learned potential PET-MAD choosing the steps (95 atoms): 328 s on 16 vCPUs (AMD EPYC).", "r²SCAN+rVV10 single point in VASP, after a rough start in RPBE, 12 runs (95 to 99 atoms): 150 to 501 s each on 32 vCPUs (AMD EPYC, Intel Xeon).", "r²SCAN+rVV10 relaxation of a molecule in VASP, with the learned potential PET-MAD choosing the steps, 2 runs (2 atoms): 47 to 112 s each on 8 vCPUs (AMD EPYC).", "r²SCAN+rVV10 single point of a molecule in VASP, after a rough start in RPBE, 2 runs (2 atoms): 94 to 99 s each on 8 vCPUs (AMD EPYC).", "r²SCAN+rVV10 search for saddles and their ends in VASP, with the learned potential PET-MAD choosing the steps (99 atoms): 3,222 s on 32 vCPUs (AMD EPYC).", "r²SCAN+rVV10 relaxation in VASP, with the learned potential PET-MAD choosing the steps, 9 runs (95 to 99 atoms): 206 to 426 s each on 32 vCPUs (AMD EPYC, Intel Xeon).", "first guesses at the step's saddles with the learned potential PET-MAD and D3(BJ) (97 atoms): 375 s on 16 vCPUs (AMD EPYC).", "relaxations with a learned potential, and not DFT (97 atoms): 32 s on one shared H100.", "checks of the proposed structures with the learned potential PET-MAD and D3(BJ) (97 atoms): 23 s on 8 vCPUs (AMD EPYC).", "rev-vdW-DF2 single point in VASP, after a rough start in RPBE, 7 runs (95 to 99 atoms): 113 to 183 s each on 16 vCPUs (AMD EPYC, Intel Xeon).", "RPBE single point in VASP, after a rough start in RPBE, 7 runs (95 to 99 atoms): 96 to 163 s each on 16 vCPUs (AMD EPYC, Intel Xeon).", "HSE06-D3(BJ) single point in VASP, after a rough start in RPBE, 7 runs (95 to 99 atoms): 179 to 379 s each on 32 vCPUs (AMD EPYC, Intel Xeon).", "rev-vdW-DF2 single point of a molecule in VASP, after a rough start in RPBE, 2 runs (2 atoms): 34 to 43 s each on 8 vCPUs (AMD EPYC).", "RPBE single point of a molecule in VASP, after a rough start in RPBE, 2 runs (2 atoms): 14 to 20 s each on 8 vCPUs (AMD EPYC, Intel Xeon).", "HSE06-D3(BJ) single point of a molecule in VASP, after a rough start in RPBE, 2 runs (2 atoms): 30 to 36 s each on 8 vCPUs (AMD EPYC).", "r²SCAN+rVV10 force constants by finite differences in VASP, 6 runs (95 to 99 atoms): 1,623 to 3,395 s each on 32 vCPUs (AMD EPYC, Intel Xeon).", "r²SCAN+rVV10 force constants by finite differences in VASP, 2 runs (2 atoms): 263 to 277 s each on 8 vCPUs (AMD EPYC).", "search for adsorbed complexes with the learned potential PET-MAD and D3(BJ), 2 runs (99 atoms): 491 to 502 s each on 16 vCPUs (AMD EPYC, Intel Xeon)."]}